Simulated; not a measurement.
{"formula": "CuFe2S3", "space_group": "Pnma", "property": "relaxed structure and ground state", "method": {"name": "r²SCAN", "program": "VASP 6.6.1", "in_general": "The crystal is relaxed with density functional theory in VASP, a plane-wave PAW code, using r²SCAN, a meta-GGA functional, with spin. DFT starts from a learned potential's guess (PET-MAD or PET-OMat) where that lies near the starting structure, and from the starting structure too where the guess goes far. A few collinear magnetic orders are tried wherever a moment survives, and the relaxation keeps the starting symmetry unless such an order lowers it. All this is at 0 K, for perfectly ordered crystals, without zero-point energy, spin–orbit coupling, a Hubbard U or long-range dispersion forces. VASP gives the energies, forces and stresses, and our own optimiser moves the atoms and the cell, with the stress corrected for the finite cutoff."}, "values": {"volume_Å3_per_atom": 18.35, "density_g_per_cm3": 4.09, "formation_energy_eV_per_atom": -0.566, "cohesive_energy_eV_per_atom": 4.23, "band_gap_eV": 0.81, "least_direct_gap_eV": 0.84, "magnetic_order": "antiferromagnetic", "net_spin_moment_μB_per_formula_unit": 0.0, "largest_atomic_spin_moment_μB": 3.24}, "structure": {"cell": {"a": 6.222, "b": 11.02, "c": 6.422}, "sites": [["Cu", "4c", 0.1195, 0.25, 0.0812], ["Fe", "8d", 0.1325, 0.0858, 0.5829], ["S", "4c", 0.2548, 0.25, 0.4102], ["S", "8d", 0.2357, 0.5856, 0.4103]], "relaxed_in": "r²SCAN", "starting_structure": "a measured one from the Crystallography Open Database", "before_relaxation": {"space_group": "Pnma", "cell": {"a": 6.22, "b": 11.1, "c": 6.46}, "sites": [["Cu", "4c", 0.1227, 0.25, 0.0836], ["Fe", "8d", 0.1366, 0.0871, 0.5852], ["S", "4c", 0.2577, 0.25, 0.4143], ["S", "8d", 0.233, 0.5846, 0.4116]]}}, "measured": ["Measured at an unlisted temperature: a = 6.220 Å, b = 11.100 Å and c = 6.460 Å (McCammon et al., American Mineralogist 77, 937, 1992; COD 9001495). The relaxed volume is 1.3% smaller. In the measured cell, the relaxed fractional coordinates put every atom within 0.04 Å of its measured place."], "notes_on_the_results": {"notes": ["Relaxed CuFe₂S₃: space group Pnma, 24 atoms in the primitive cell, 18.35 Å³ per atom, 4.09 g/cm³", "Neighbours: Cu has 4 S (2 at 2.27 and 2 at 2.30 Å) [CuS₄ tetrahedron, angles 104 to 114°]. Fe has 4 S at 2.25 to 2.29 Å and 1 Fe at 2.73 Å [FeS₄ tetrahedron]. S1 has 2 Fe at 2.25 Å and 2 Cu at 2.27 Å. S2 has 3 Fe (1 at 2.26, 1 at 2.28 and 1 at 2.29 Å) and 1 Cu at 2.30 Å. The shortest Cu–Fe distance is 3.68 Å and Cu–Cu 3.79 Å.", "Formation energy: −0.566 eV per atom, from fcc Cu (space group Fm-3m), ferromagnetic bcc Fe (space group Im-3m) and orthorhombic S₈ (space group Fddd).", "Magnetism: antiferromagnetic, with no net moment. Spins are parallel out to 2.73 Å, and opposed in all of the Fe–Fe pairs at 3.62 Å and in all at 3.78 Å. The moments within atomic spheres, whose radii are about 0.4 of each atom's shortest bond and so grow with it, are Fe ±3.24, S2 ±0.05 μB.", "This is the lowest state found from 30 collinear starts. On the structure relaxed from parallel spins, rougher runs with fewer k-points give the states these energies in meV per Fe, by the share of Fe–Fe pairs that are opposed: this order (none at 2.78 Å, all at 3.68 Å and all at 3.79 Å), −343; none at 2.78 Å, none at 3.68 Å and all at 3.79 Å, −263; 1/4 at 2.78 Å, 3/4 at 3.68 Å and 3/4 at 3.79 Å, −253; half at 2.78 Å, half at 3.68 Å and half at 3.79 Å, −224; all at 2.78 Å, all at 3.68 Å and none at 3.79 Å, −163; parallel, 0. With each relaxed and with the full k-points, this state lies 378 meV per Fe below parallel spins. The list leaves out further states, from −223 up. In the list, the states at −163 and 0 are metals.", "Band gap (r²SCAN): 0.81 eV, indirect, from a point near k = (0.01, 0.08, 0.35) to the zone-boundary point k = (0.5, 0, 0.5). The least direct gap is 0.84 eV, at the zone-boundary point k = (0, 0.5, 0.5). Here k is in the reciprocal axes of the conventional cell."]}, "run_times": {"this_calculation": ["VASP, r²SCAN single point (24 atoms, 18 k-points, spin-polarised, light settings): 32 min on 4 vCPUs (AMD EPYC).", "VASP, r²SCAN single point, 33 runs: from 8.1 min (24 atoms, 75 k-points, light settings) to 4.5 h (24 atoms, 75 k-points, spin-polarised, light settings) on 16 vCPUs, summing to 24 h.", "The learned potential PET-OMat, finite-difference Hessian to precondition DFT's relaxation, 3 runs (24 atoms): 11 to 17 s each on 4 vCPUs (AMD EPYC), summing to 44 s.", "VASP, r²SCAN relaxation (24 atoms, 75 k-points, spin-polarised, 9 steps): 68 min on 32 vCPUs (Intel Xeon).", "VASP, r²SCAN relaxation, 2 runs (24 atoms, 24 k-points, spin-polarised): 71 min (8 steps) and 1.7 h (9 steps) on 16 vCPUs (AMD EPYC).", "VASP, r²SCAN single point with band energies (24 atoms, 48 k-points, bands at 226 k-points, spin-polarised): 2.1 h on 32 vCPUs (AMD EPYC).", "Together these used 531 vCPU-hours."]}}